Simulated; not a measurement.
{"formula": "Sc2Ru5GeB2", "space_group": "P4/mbm", "property": "orbital make-up of the electronic states", "method": {"name": "r²SCAN, with Löwdin's projections of the states", "program": "our DFT code", "known_error": "In our tests on 61 crystals, our DFT code and VASP agreed within 0.05 eV on a centre and 1 point on a share nine times in ten, but another choice of orbitals often changes a share by 10 to 60% of itself, and typically moves a centre by 0.1 eV, or by 0.3 for an early metal's d and 0.7 for a metal's p."}, "notes": ["Our DFT code projects the states on free atoms' orbitals, made orthogonal by Löwdin's method, and our own script averages over energy, so counts and shares are approximate.", "A shell's centre is the mean energy of the middle 80% of its filled states, over all its element's atoms, and its marks are the means around their 10% and 90% points. Its count includes its share of the bonds, so a formally empty shell has one too.", "Energies are from the Fermi level, and states are counted down to −12 eV, or −17 for Sc 3d, Ge 4s, Ge 4p and B 2p. A shell may have gaps between its marks, so its centre is a mean and needn't be a level. Weight in a distant band can pull a mark far out, and the centre too.", "Densities of states are of both spins, and are converged to about 5%, except beside narrow peaks and in dips. Those at the Fermi level are averaged over about 0.1 eV, so beside a steep edge they take in its tail.", "The rest of the states lies in shells that aren't named, such as most elements' outer s, or in no orbital, as between the atoms. Most metals' empty p shells aren't projected on, so their neighbours' counts and shares take in part of that weight.", "The d shell of Sc is wide enough to take in part of the neighbours' states, so its weight in the filled states and at the Fermi level can be too high."], "values": {"filled_shells": {"Sc 3d": {"electrons_per_atom": 1.7, "centre_eV": -2.2, "lower_mark_eV": -5.3, "upper_mark_eV": -0.5}, "Ru 4d": {"electrons_per_atom": 7.4, "centre_eV": -2.42, "lower_mark_eV": -5.2, "upper_mark_eV": -0.5}, "Ge 4s": {"electrons_per_atom": 1.3, "centre_eV": -9.58, "lower_mark_eV": -11.0, "upper_mark_eV": -5.9}, "Ge 4p": {"electrons_per_atom": 2.8, "centre_eV": -3.9, "lower_mark_eV": -6.4, "upper_mark_eV": -1.2}, "B 2p": {"electrons_per_atom": 2.4, "centre_eV": -3.89, "lower_mark_eV": -5.6, "upper_mark_eV": -1.2}}, "states_at_the_fermi_level_per_eV_per_atom": 0.75, "mean_states_per_eV_per_atom_in_ranges_from_the_fermi_level": {"−1.5 to 0 eV": 1.08, "−0.3 to 0 eV": 0.74, "0 to 0.3 eV": 0.54, "0 to 1.5 eV": 0.28}, "shares_at_the_fermi_level_percent": {"Ru 4d": 77, "Sc 3d": 10, "B 2p": 4, "Ge 4p": 2, "the rest": 7}, "states_at_the_fermi_level_per_eV_per_atom_of_its_element": {"Sc 3d": 0.38, "Ru 4d": 1.15, "Ge 4s": 0.012, "Ge 4p": 0.17, "B 2p": 0.15}}, "structure": {"cell": {"a": 9.3, "c": 3.011}, "sites": [["Sc", "4g", 0.1742, 0.6742, 0], ["Ru", "2c", 0, 0.5, 0.5], ["Ru", "8j", 0.0708, 0.2132, 0.5], ["Ge", "2a", 0, 0, 0], ["B", "4g", 0.3758, 0.8758, 0]], "relaxed_in": "r²SCAN", "starting_structure": "a calculated one from the Alexandria database"}, "ground_state": {"method": "r²SCAN", "program": "our DFT code", "energy_above_hull_meV_per_atom": 0, "magnetic_order": "none"}, "notes_on_the_results": {"notes": ["Within 1.5 eV of the Fermi level the density of states, per eV and atom and averaged over about 0.1 eV, is highest (1.28) at −1.35 eV. It stays above half of that from −1.98 to +0.08 eV, which reaches beyond those 1.5 eV. Within 1.5 eV of the Fermi level it is lowest (0.069) at +1.30 eV."]}, "run_times": {"this_property": ["Our DFT code, r²SCAN single point with density of states (20 atoms, 192 k-points, 1,078-point k-mesh for the density of states): 32 s on 16 vCPUs (AMD EPYC)."]}}